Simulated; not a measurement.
{"guest": "Ga", "face": "Ta(110)", "about": "Ga in place of Ta, from the face inwards. That bears on whether it gathers at the face of a growing film of Ta, or is buried in it.", "method": "Plane-wave PAW DFT in VASP 6.6.1, with its usual datasets at 450 eV. rev-vdW-DF2 made the structures, from the proposals of the learned potential PET-MAD. RPBE, BEEF-vdW and r²SCAN+rVV10 are single points on those, with all lengths scaled to each one's own lattice. The face is an ideal one, in a small cell with no other defect, and energies are electronic unless they say otherwise. The slab is Ta48, 11.6 Å thick with its lowest 16 atoms held, in a cell of 0.62 nm² by 25.2 Å. Its k-mesh is 3×3 for structures and 4×4 shifted for energies, which are extrapolated from a Gaussian smearing of 0.2 eV, and have a dipole correction. The slab's runs have no spin, and each state was tested for a magnet from one start in rev-vdW-DF2. Against rev-vdW-DF2's, lengths are +1.2% in RPBE, +0.7% in BEEF-vdW, +0.1% in r²SCAN+rVV10. The guest is counted from GaH3 less 3/2 H2, in the gas, and the atom that it replaces from solid Ta.", "search": "One Ta atom was replaced in each of 3 of its planes. At each site, PET-MAD relaxed 32 starts up to 1.5 Å off the site, and DFT the lowest one or two that stayed within 2.4 Å of it and left the other atoms on theirs. Any structure in which whole planes of the film had slid was set aside, even if lower, since these values are for the unfaulted film. The guest may be lower between the atoms, on top of the face, or where a neighbour has filled the site, none of which is sought here, and nor is any barrier.", "known_errors": ["Our check against measurements, mostly quoted ones, had only lone atoms in pure metals, with no halogen and only two on a lattice site. It added the interstitials' zero-point energies. For the deepest H's energy against the enthalpy of solution in the bulk, in 14 cases (H), rev-vdW-DF2 was off by a mean 0.11 eV (24% of their mean size), and by 21% in the changes between them, which met our mark. The first figure is 42% in RPBE, 52% in BEEF-vdW and 23% in r²SCAN+rVV10. For the face's state against the deepest, beside the enthalpy of segregation, in 15 cases (C, S, Si and H), rev-vdW-DF2 was off by a mean 0.29 eV (23% of their mean size), and by 56% in the changes between them, which missed our mark. The first figure is 25% in RPBE, 25% in BEEF-vdW and 30% in r²SCAN+rVV10. Those on a lattice site were off by 0.70 eV (50%) and 0.75 eV (79%), against measurements that we had marked beforehand as weak.", "In random samples, the differences between a case's states and tops moved by a mean 0.01 eV (1% of their mean size) and at most 0.10 eV, in 174 cases, with two more k-points each way in rev-vdW-DF2. Lone atoms' formation energies then moved by a mean 0.01 eV (1% of their mean size) and at most 0.14 eV, in 171 cases. The Bader charges' grid wasn't tested.", "Our DFT code, a second code with its own datasets, differed on the energies between states and tops by a mean 0.02 eV (1% of their mean size) and at most 0.14 eV, in 122 cases, and in r²SCAN+rVV10 by a mean 0.02 eV (1% of their mean size) and at most 0.15 eV, in 122 cases. It didn't repeat the formation energies.", "On lattice sites, a larger slab moved those differences in rev-vdW-DF2 by a mean 0.11 eV (13% of their mean size) and at most 0.53 eV, in 18 cases, and the formation energies by a mean 0.09 eV (5% of their mean size) and at most 0.59 eV, in 20 cases.", "Between the atoms, a larger slab moved those differences in rev-vdW-DF2 by a mean 0.08 eV (4% of their mean size) and at most 0.37 eV, in 9 cases, and the formation energies by a mean 0.05 eV (4% of their mean size) and at most 0.20 eV, in 9 cases.", "With three times the starts, on the same potential, 1 of 119 states and 1 of 15 tops were new or over 0.05 eV lower."], "sites": [{"site_under_the_outermost_atoms_Å": 0.0, "the_guest_lies": "in the site", "formation_energy_eV": {"rev-vdW-DF2": -2.43, "RPBE": -2.1, "BEEF-vdW": -2.31, "r²SCAN+rVV10": -2.66, "range": "0.56 eV, 24% of their mean size", "signs": "agree"}, "energy_over_that_at_4.6_Å_eV": {"rev-vdW-DF2": -0.69, "RPBE": -0.72, "BEEF-vdW": -0.77, "r²SCAN+rVV10": -0.72, "range": "0.08 eV, 11% of their mean size", "signs": "agree"}, "in_rev-vdW-DF2": {"move_off_the_site_Å": 0.01, "height_over_the_clean_face's_outermost_atoms_Å": 0.01, "nearest_neighbours_Å": {"Ta": [2.83, 2.83, 2.94, 2.94, 2.94, 2.94, 3.22, 3.22, 3.27, 3.27]}, "bader_charge_e": -0.59, "largest_move_of_a_film_atom_Å": 0.08, "it_and_its_neighbours_Å": "Ga 0.00 0.00 0.01; Ta 1.37 -0.97 -2.27; Ta -1.37 0.97 -2.27; Ta -2.77 -0.98 -0.02; Ta 0.00 -2.94 -0.02; Ta 2.77 0.98 -0.02; Ta 0.00 2.94 -0.02; Ta -1.35 -1.91 -2.21; Ta 1.35 1.91 -2.21; Ta 2.67 -1.89 0.00; Ta -2.67 1.89 0.00"}}, {"site_under_the_outermost_atoms_Å": 2.2, "the_guest_lies": "in the site", "formation_energy_eV": {"rev-vdW-DF2": -1.4, "RPBE": -1.03, "BEEF-vdW": -1.2, "r²SCAN+rVV10": -1.6, "range": "0.57 eV, 44% of their mean size", "signs": "agree"}, "energy_over_that_at_4.6_Å_eV": {"rev-vdW-DF2": 0.34, "RPBE": 0.34, "BEEF-vdW": 0.33, "r²SCAN+rVV10": 0.34, "range": "0.01 eV, 3% of their mean size", "signs": "agree"}, "in_rev-vdW-DF2": {"move_off_the_site_Å": 0.12, "height_over_the_clean_face's_outermost_atoms_Å": -2.36, "nearest_neighbours_Å": {"Ta": [2.81, 2.81, 2.83, 2.83, 2.85, 2.86, 2.86, 2.86, 3.21, 3.21, 3.29, 3.3, 3.34, 3.34]}, "bader_charge_e": -0.56, "largest_move_of_a_film_atom_Å": 0.06, "it_and_its_neighbours_Å": "Ga 0.00 0.00 -2.36; Ta 1.36 -0.96 -4.62; Ta -1.36 0.96 -4.62; Ta 1.34 -0.95 -0.06; Ta -1.34 0.95 -0.06; Ta 0.00 -2.85 -2.23; Ta 2.69 0.95 -2.23; Ta -2.69 -0.95 -2.23; Ta 0.00 2.85 -2.23; Ta -1.34 -1.90 -4.57; Ta 1.34 1.90 -4.57; Ta 2.69 -1.90 -2.28; Ta -2.69 1.90 -2.28; Ta -1.36 -1.92 0.01; Ta 1.36 1.92 0.01"}}, {"site_under_the_outermost_atoms_Å": 4.6, "the_guest_lies": "in the site", "formation_energy_eV": {"rev-vdW-DF2": -1.74, "RPBE": -1.38, "BEEF-vdW": -1.53, "r²SCAN+rVV10": -1.94, "range": "0.56 eV, 34% of their mean size", "signs": "agree"}, "in_rev-vdW-DF2": {"move_off_the_site_Å": 0.0, "height_over_the_clean_face's_outermost_atoms_Å": -4.57, "nearest_neighbours_Å": {"Ta": [2.86, 2.86, 2.87, 2.87, 2.87, 2.87, 2.89, 2.89, 3.27, 3.27, 3.29, 3.29, 3.32, 3.32]}, "bader_charge_e": -0.63, "largest_move_of_a_film_atom_Å": 0.04, "it_and_its_neighbours_Å": "Ga 0.00 0.00 -4.57; Ta 1.35 -0.96 -2.24; Ta -1.35 0.96 -2.24; Ta 0.01 -2.87 -4.60; Ta -2.71 -0.95 -4.60; Ta 2.71 0.95 -4.60; Ta -0.01 2.87 -4.60; Ta -1.35 0.95 -6.94; Ta 1.35 -0.95 -6.94; Ta -1.34 -1.90 -2.28; Ta 1.34 1.90 -2.28; Ta 2.69 -1.90 -4.60; Ta -2.69 1.90 -4.60; Ta -1.35 -1.91 -6.93; Ta 1.35 1.91 -6.93"}}], "run_times": ["rev-vdW-DF2 single points on a crystal at several volumes in VASP (1 atoms): 398 s on 16 vCPUs (AMD EPYC).", "RPBE single points on a crystal at several volumes in VASP (1 atoms): 25 s on 16 vCPUs (AMD EPYC).", "BEEF-vdW single points on a crystal at several volumes in VASP (1 atoms): 386 s on 16 vCPUs (AMD EPYC).", "r²SCAN+rVV10 single points on a crystal at several volumes in VASP (1 atoms): 97 s on 16 vCPUs (AMD EPYC).", "a search with the learned potential PET-MAD, 4 runs (48 atoms): 24 to 37 s each on 16 vCPUs (AMD EPYC, Intel Xeon).", "rev-vdW-DF2 relaxation of a slab in VASP, with the learned potential PET-MAD choosing the steps, 5 runs (48 atoms): 736 to 973 s each on 16 vCPUs (AMD EPYC, Intel Xeon).", "rev-vdW-DF2 single point on a slab in VASP, with Bader's charges by critic2, 4 runs (48 atoms): 381 to 690 s each on 16 vCPUs (AMD EPYC, Intel Xeon).", "RPBE, BEEF-vdW and r²SCAN+rVV10 single points on a slab in VASP, 4 runs (48 atoms): 1,497 to 2,717 s each on 16 vCPUs (AMD EPYC, Intel Xeon).", "rev-vdW-DF2 test for spin in VASP, 4 runs (48 atoms): 973 to 1,932 s each on 16 vCPUs (AMD EPYC).", "rev-vdW-DF2 relaxation of a molecule, and its single points in four functionals, in VASP, 2 runs (2 to 4 atoms): 132 to 321 s each on 16 vCPUs (AMD EPYC)."]}